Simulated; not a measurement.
{"formula": "YbB2O4", "space_group": "Pbcn", "property": "Bader charges", "method": {"name": "r²SCAN, with Bader's analysis of the density", "program": "our DFT code", "known_error": "In our tests on over 100 crystals, our DFT code's and VASP's mean charges of an element differed by 0.01 e in the median, and by about 0.3 e at most, in perchlorates, where our DFT code's match a calculation with all the electrons."}, "notes": ["Sites are numbered by element in the order of the structure's list, and are given only where an element's atoms differ by 0.05 e or more.", "A Bader charge is not an oxidation state: in a salt it's usually smaller, and in an alloy it also counts how the atoms share the space.", "Our own script averages the atoms' charges, and gives any maximum of the density on a bond between two like atoms of a non-metal or metalloid to those atoms.", "Electrons between the atoms, as in an electride, count as an atom's unless the density has a maximum there.", "The values leave out spin–orbit coupling.", "The remaining notes are on the crystal's structure and ground state.", "r²SCAN binds trivalent Yb too weakly, by about 0.6 eV for each Yb atom beyond its usual error, and divalent YbCl₂ by 0.4, in our tests against measurement."], "caution": "The crystal's structure or ground state is in some doubt; see the notes after the results.", "structure": {"cell": {"a": 11.636, "b": 4.292, "c": 6.257}, "sites": [["Yb", "4c", 0, 0.2254, 0.25], ["B", "8d", 0.1927, 0.3277, 0.6281], ["O", "8d", 0.0867, 0.2268, 0.5917], ["O", "8d", 0.2082, 0.3497, 0.1508]], "relaxed_in": "r²SCAN", "starting_structure": "a guess, made by putting other elements into another crystal's structure, and relaxing or resizing it with learned potentials"}, "values": {"mean_charges_e": {"Yb": 1.7, "B": 2.41, "O": -1.63}, "charges_of_unlike_sites_e": {"O1": -1.6, "O2": -1.66}, "mean_basin_volumes_Å3": {"Yb": 14.8, "B": 1.6, "O": 15.0}}, "ground_state": {"method": "r²SCAN", "program": "our DFT code", "energy_above_hull_meV_per_atom": 30, "magnetic_order": "none"}, "notes_on_the_results": {"notes": ["The remaining notes are on the crystal's structure and ground state.", "r²SCAN puts ytterbium's filled 4f states too high, which often closes a gap. In that functional the crystal's electrons nearly fill whole bands, so the real one may well be a semiconductor.", "Spin–orbit coupling takes the ground state's density of states at the Fermi level from 0.09 to 2.66 per eV per atom. So large a change may come from a sharp peak, and is then unreliable."]}, "run_times": {"this_property": ["Our DFT code, r²SCAN single point with Bader charges (28 atoms, 288 k-points): 16 s on 16 vCPUs (AMD EPYC)."]}}